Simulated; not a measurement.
{"formula": "Ca2Rh3IrP4", "space_group": "P-4m2", "property": "optical response and colour of a metal", "method": {"name": "r²SCAN", "program": "dft", "known_error": "In our tests on 21 metals, its reflectance near 633 nm missed the measured one by 4 percentage points in the median, but by 19 to 28 in copper, TiN and AuAl₂, and in an earlier test by 38 in VN."}, "notes": ["The spectrum is that of independent particles, without local fields or spin–orbit coupling. The free electrons' damping isn't calculated, but taken as 0.1 eV. The transitions between bands are smeared by 0.1 eV, and their lifetimes, which would smooth peaks and dips, are left out.", "A reflectance is a flat surface's at normal incidence, and the colour is that of its mirror reflection in daylight. They and ε are means over polarisations. The film is free-standing and has that mean ε, and the sunlight is AM1.5G. The sphere is far smaller than the wavelength, and a value for a range is a mean over photon energy.", "The lowest plasmon is taken as the first energy at which ε₁ rises through zero with an ε₂ under 2, or under 5 if that zero is sharp. The strongest peak of energy loss can lie far higher. Over 8 eV ε₁ often grazes zero, so the plasmon can be many eV wide, and another zero could have counted. Its energy hasn't been tested against measurement."], "values": {"unscreened_plasma_energy_of_free_electrons_eV": 3.97, "least_unscreened_plasma_energy_over_polarisations_eV": 1.82, "polarisation_of_plasmon_and_onset": "across c", "lowest_plasmon_eV": 19.41, "interband_onset_eV": null, "reflectance_percent": {"450 nm": 41, "550 nm": 49, "633 nm": 53, "650 nm": 53}, "permittivity_at_633_nm": {"ε1": -3.2, "ε2": 16}, "interband_ε2": {"0.5 eV": 59, "0.75 eV": 38, "1 eV": 30, "1.25 eV": 26, "1.5 eV": 21, "2 eV": 15, "3 eV": 8.8, "5 eV": 6.4}, "plasmonic_quality_−ε1/ε2_at_633_nm": 0.2, "colour_CIELAB": {"L*": 75, "a*": 1, "b*": 8, "C*": 8}, "sunlight_absorbed_by_an_opaque_piece_percent": 44, "daylight_through_a_10_nm_film_percent": 35, "width_of_hyperbolic_range_eV": 0.0, "absorption_of_a_small_sphere_in_water_um2_per_um3": {"400 to 700 nm": 22, "700 to 1350 nm": 6.7}, "mean_interband_ε2_from_800_to_2500_nm": 32}, "structure": {"cell": {"a": 4.091, "c": 9.576}, "sites": [["Ca", "2g", 0, 0.5, 0.2612], ["Rh", "1a", 0, 0, 0], ["Rh", "2g", 0, 0.5, 0.6167], ["Ir", "1b", 0.5, 0.5, 0], ["P", "1c", 0.5, 0.5, 0.5], ["P", "1d", 0, 0, 0.5], ["P", "2g", 0, 0.5, 0.8632]], "relaxed_in": "r²SCAN", "starting_structure": "a calculated one from the Alexandria database"}, "ground_state": {"method": "r²SCAN", "program": "dft", "energy_above_hull_meV_per_atom": 88, "magnetic_order": "none"}, "notes_on_the_results": {"notes": ["The free electrons' plasma energy is 3.97 eV (4.7 across c and 1.8 along c). The plasmon is given for light polarised across c, where the crystal conducts best. That polarisation's ε₁ first rises through zero at 2.13 eV, but with an ε₂ of 12 that is too damped to count as a plasmon. The lowest zero that is sharp, or has little loss, is the plasmon at 19.41 eV.", "Up to 8 eV, the mean ε₂ of the transitions between bands has a local peak of 8.1 at 7.2 eV. For light polarised across c, the ε₂ of the transitions between bands is already over 1 at 0.3 eV, the lowest energy that is looked at, so no onset is given. A clear window, in which it stays under 1 just above the plasmon, is looked for only where the plasmon lies under 5 eV.", "At 633 nm, by axis, ε is −1.0 + 13i across c and −7.5 + 23i along c. Depending on the polarisation, it reflects 48% across c and 63% along c, a contrast of 14 points by the unrounded values.", "Between 0.5 and 5 eV, a small sphere of it in water absorbs with its most prominent peak at 3.29 eV, where its cross-section for each volume is 35 μm² per μm³ and ε is −0.62 + 6.0i for the polarisation that absorbs most. By 5 eV that cross-section has risen further, to 47. The sphere's plasmon needs ε₁ near −3.5 and a small ε₂.", "From 2.14 eV to 3.35 eV, ε₁ is negative for one polarisation and positive for another, and that is the widest of several such stretches. But to count as hyperbolic it has to be larger in size than ε₂ in both, and no such range is 0.05 eV wide. Within that stretch it comes nearest at 2.64 eV, where ε is 1.8 + 10i across c and −2.5 + 8.5i along c."]}, "run_times": {"this_property": ["r²SCAN single point with independent-particle optics (10 atoms, 384 k-points, 192-point k-mesh for the optics, 135 bands, k·p interpolation between the k-points): 99 s on 4 vCPUs (AMD EPYC)."]}}